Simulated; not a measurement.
{"fragment": "cyclo[CH(CH2CH3)CH2CH2CH2CH2]", "formula": "C7H14", "face": "Ir(111)", "about": "Part of a network of reactions for the thermal atomic layer deposition of Ir on itself. The slab was cut from the crystal at rev-vdW-DF2's lattice (a = 3.859 Å), and is 11.1 Å thick, with its lowest 67% of atoms held. In rev-vdW-DF2's tests of this slab with Cl, CO and an adatom, a finer k-mesh than the energies' moved an energy of adsorption by up to 0.02 eV (1.0%), a wider cell (where the site was the same) by 0.05 eV (2.3%), and more held layers by 0.06 eV (2.9%), where the percentages are of those energies' mean size.", "method": "Plane-wave PAW DFT. rev-vdW-DF2 made the structures and vibrations, from starts that learned potentials proposed, and r²SCAN+rVV10, optB88-vdW and RPBE are single points on those structures. optB88-vdW is close kin to rev-vdW-DF2, so their agreement shows little, and RPBE has no dispersion, so it binds large fragments too weakly. A star marks what is adsorbed. Each fragment is alone in its cell on a clean face, where a film that grows is crowded and rough. Energies are electronic, with no zero-point energy unless they say so. The slab is Ir96, with its lowest 64 atoms held, in a cell of 1.03 nm² by 30 Å, with a dipole correction. Its k-mesh is 2×2 shifted for structures and 3×3 shifted for energies, which are extrapolated from a Gaussian smearing of 0.2 eV. Each energy had a search for lower electronic states. rev-vdW-DF2's also tested for a magnet, and the other methods have spin only where it found one. Free molecules and solids were relaxed in rev-vdW-DF2 too, in cells and meshes of their own, and each method has one cutoff for them and the slab. Atoms count as bonded within 1.22 times the sum of their covalent radii plus 0.1 Å, and hollows of different stacking aren't told apart. Wavenumbers are with the slab held still, so by the reduced mass the stretch of a bond to one of its atoms is too low, by up to about half where that atom is much the lighter.", "search": "The learned potential PET-MAD relaxed 64 starts, which were made by docking it at random sites. It then tried 32 changes to the lowest. Another learned potential relaxed 96 more starts. DFT relaxed 4 of the proposed structures.", "known_errors": ["Against 9 binding energies of H, O and small molecules on Ru, Rh and Ir, derived from measurements, the mean absolute error was 0.33 eV (29% of the mean size) in rev-vdW-DF2, 0.49 (43%) in r²SCAN+rVV10, 0.33 (29%) in optB88-vdW and 0.29 (25%) in RPBE. In rev-vdW-DF2, all of them were too strong. RPBE's error is mostly that of NH₃ and two alkanes, which it binds too weakly or not at all. In rev-vdW-DF2, 7 differences between them of over 0.2 eV (0.61 on average) were 25% off, and 100% had the right sign. So rev-vdW-DF2 missed our pass mark (0.2 eV and 25%, with differences under 50% off and 85% right in sign). Trends between faces are barely tested. No measured case had a halogen, a precursor or a large ligand, or was on Mo or a compound.", "A random 75 early fragments were searched again, about three times as hard and from another seed. In rev-vdW-DF2 that found a state over 0.1 eV lower (3% of a mean formation energy) in 6 of them, by at most 0.8 eV. The larger ones among them had had about 50 to 65 starts on PET-MAD, where later ones have 112."], "adsorption_energy_eV": {"reaction": "cyclo[CH(CH2CH3)CH2CH2CH2CH2](g) → cyclo[CH(CH2CH3)CH2CH2CH2CH2]*", "rev-vdW-DF2": -0.87, "r²SCAN+rVV10": -1.11, "optB88-vdW": -0.97, "RPBE": 0.5, "range": "1.61 eV, 187% of their mean size (0.24 eV without RPBE)", "signs": "differ, but only by RPBE's"}, "formation_energy_eV": {"reaction": "7 CH4(g) → cyclo[CH(CH2CH3)CH2CH2CH2CH2]* + 7 H2(g)", "rev-vdW-DF2": 3.76, "r²SCAN+rVV10": 4.16, "optB88-vdW": 3.68, "RPBE": 6.17, "range": "2.49 eV, 56% of their mean size (0.48 eV without RPBE)", "signs": "agree"}, "desorption": {"about": "Whole, by detailed balance with an ideal gas, assuming that every collision sticks with no barrier, on 15 sites a nm². It may react sooner. The adsorbate's atoms vibrate harmonically on a rigid slab, with imaginary modes and those under 50 cm⁻¹ raised to that, which understates the entropy of what is loosely bound.", "°C": [200, 300, 400], "rev-vdW-DF2_zero_point_change_on_adsorbing_eV": -0.11, "free_energy_of_adsorption_at_10_Pa_eV": {"rev-vdW-DF2": [0.35, 0.62, 0.88], "r²SCAN+rVV10": [0.11, 0.38, 0.64], "optB88-vdW": [0.25, 0.52, 0.78]}, "log10_rate_constant_per_s": {"rev-vdW-DF2": [7.6, 9.3, 10.4], "r²SCAN+rVV10": [5.1, 7.2, 8.7], "optB88-vdW": [6.6, 8.4, 9.7], "range": [2.5, 2.1, 1.7]}, "unbound_at_this_structure_or_too_weakly_bound_for_a_rate_in": ["RPBE"]}, "in_rev-vdW-DF2": {"bonded": "no bond to the slab", "bonds_to_the_slab_Å": "none, and the nearest contact is 2.06 Å", "own_bonds_Å": {"C1–C5": 1.52, "C5–C8": 1.52, "C8–H9": 1.15, "C8–C10": 1.53, "C10–C13": 1.54, "C13–C16": 1.54, "C8–C19": 1.53, "C16–C19": 1.53}, "bader_charge_e": 0.09, "bader_charges_e": {"C1": 0.02, "C5": 0.05, "C8": 0.03, "C10": 0.03, "C13": 0.02, "C16": 0.02, "C19": 0.03}, "work_function_eV": {"clean": 5.75, "with_it": 4.82}, "largest_move_of_a_slab_atom_Å": 0.02, "wavenumbers_cm-1": "37 55 60 89 94 117 140 149 176 216 250 389 427 525 614 697 738 785 838 881 904 915 931 946 992 1022 1032 1080 1097 1137 1141 1160 1184 1193 1203 1239 1246 1261 1274 1310 1318 1344 1373 1393 1401 1410 1413 1430 1433 2323 2588 2720 2767 2890 2901 2909 2920 2937 2967 2970 2981 2995 3015", "poses_and_their_eV_above_it_on_the_structures_mesh": [["no bond to the slab", 0.0], ["no bond to the slab", 0.03], ["no bond to the slab", 0.08]], "structure_Å": "C1 0.00 0.00 3.46; H2 -0.12 1.06 3.71; H3 0.83 -0.41 4.06; H4 0.33 -0.04 2.40; C5 -1.30 -0.78 3.66; H6 -2.12 -0.28 3.10; H7 -1.59 -0.75 4.72; C8 -1.23 -2.23 3.22; H9 -1.10 -2.22 2.07; C10 -0.08 -3.09 3.76; H11 -0.02 -2.95 4.85; H12 0.90 -2.82 3.33; C13 -0.50 -4.53 3.41; H14 -0.04 -4.82 2.44; H15 -0.13 -5.27 4.14; C16 -2.03 -4.52 3.28; H17 -2.54 -5.24 3.93; H18 -2.32 -4.83 2.23; C19 -2.48 -3.07 3.51; H20 -2.77 -2.91 4.56; H21 -3.34 -2.77 2.88"}, "run_times": ["a search for a fragment's poses with the learned potential PET-MAD (117 atoms): 575 s on 16 vCPUs (AMD EPYC).", "relaxations with a learned potential, and not DFT (117 atoms): 22 s on one shared H100.", "rev-vdW-DF2 relaxation of a slab, 5 runs (96 to 117 atoms): 58 to 204 s each on 16 vCPUs (AMD EPYC).", "rev-vdW-DF2 single point on a slab, with a search for lower electronic states, 3 runs (96 to 117 atoms): 37 to 472 s each on 16 vCPUs (AMD EPYC).", "r²SCAN+rVV10 single point on a slab, with a search for lower electronic states, 2 runs (96 to 117 atoms): 248 to 276 s each on 16 vCPUs (AMD EPYC).", "optB88-vdW single point on a slab, with a search for lower electronic states, 2 runs (96 to 117 atoms): 70 to 89 s each on 16 vCPUs (AMD EPYC).", "RPBE single point on a slab, with a search for lower electronic states, 2 runs (96 to 117 atoms): 52 to 57 s each on 16 vCPUs (AMD EPYC).", "rev-vdW-DF2 force constants of an adsorbate by finite differences in the DFT code, 4 runs (117 atoms): 703 to 845 s each on 16 vCPUs (AMD EPYC)."]}